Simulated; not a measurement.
{"defect": "a dangling bond on In, backed by two As and one O", "passivant": "OH", "place": "0.2 Å into the InAs from interface 1, the upper cation-terminated (001) face of InAs under HfO₂", "stack": "HfO₂ on In-terminated InAs(001)", "series": ["one dangling bond's passivants (at H100, a dangling bond on In, backed by two As and one O) in a stack of HfO₂ on In-terminated InAs(001), by the passivant"], "model": "The clean cell has 227 atoms and is 12.2 × 12.2 Å in the plane. It repeats 16 Å of InAs and 12 Å of amorphous HfO₂, with no vacuum. The cell is a periodic stack of 16 Å of InAs(001), at its own r²SCAN lattice in the plane, and 12 Å of amorphous HfO₂, of about 9.9 g/cm³. The channel's two faces have 35 In–O and 2 In–H bonds. The film has just enough oxygen to close every shell. The learned potentials NEP89 and PET-MAD melted the film and cooled it over about 160 ps, with restraints that kept the faces' chosen bonds, the layers and a small dipole, and kept it from crystallising. It was chosen from several such quenches for a clean gap and a weak field in the channel, in r²SCAN. r²SCAN made and undid 24 defects in it, to let it settle, and relaxed its atoms and its period. A real interface has many local structures, and this is only one model.", "method": "Plane-wave PAW DFT in our DFT code, with waves that fade out about a cutoff of 510 eV and end at 561, the one k-point (¼, ¼, ¼) and 0.01 eV of Gaussian smearing. The meta-GGA r²SCAN and the screened hybrid HSE06 each relaxed all the atoms, at a fixed lattice. The learned potential PET-MAD, which knows no charge, relaxed 10 starts of the bare defect and 52 with the passivant, and proposed their forms. Rough neutral single points, and then the relaxed states' orbitals, suggested which charges could be stable with the Fermi level between about -1.6 and 2.5 eV on HSE06's scale below. No charge past ±4 was tried, nor past ±2 in a cell that differs from the clean one only by an O atom or an added H. r²SCAN relaxed the likeliest forms, and any that were built by rule, with the charge +1, 0 or −1 when bare and 0 with the passivant. In each charge that the passivated one held, it also relaxed any new form among the lowest two that another learned potential found from those forms and 32 or more distortions. For the passivated defect that search had two rounds, whose starts and forms are counted together, repeats included. The second had more and other distortions, and handed up to twice as many forms to r²SCAN. HSE06 relaxed the lowest of them, and further starts. Each charge's lowest state was then solved again with a free spin and a search for lower electronic states. A charge counts only if it stays at the defect, and its periodic images are removed by this study's own solution of Komsa and Pasquarello's model for layered dielectrics. The single points are only of the charges that HSE06 holds. So small a cell can't show a shallow level. A layer's band edges are calculated apart, in the same functional on a k-mesh, and lined up by the potential at its inner atoms. They are the bulk material's, and lack a thin layer's confinement, though a monolayer's are those of the lone sheet. A crystal's have r²SCAN's shift from spin–orbit coupling, which nothing else has, and a glass's lie in the tails of its bands. No energy has vibrations or temperature.", "known_errors": "Against 10 measured activation energies of H₂'s reaction with dangling bonds and of the H's loss, with zero-point terms, HSE06 was 0.35 eV off on average (16% of their size). That missed our marks, but beat predicting no change between like cases. The others' mean misses were: HISS 0.36 eV (17%), r²SCAN 0.39 eV (18%). At the Si and Ge of a channel, its barriers counted from H₂ in the gas were on average 0.33 eV too low (21%), and its energies to free an H atom 0.48 eV too high (18%). Some of the measured barriers count from H₂ dissolved in the oxide, which could move that first error by 0.1 eV (6%) either way. Those are all in Si, SiGe, SiC or SiO₂, and no other material's, passivant's or step's energy was checked. r²SCAN's anharmonic X–H stretches were on average 2.6% from 12 measured ones, some of them on free surfaces. That failed our check, as it did no better between like cases than predicting no change. Against 10 measured levels of dangling bonds at Si and SiC under SiO₂, HSE06 was 0.58 eV off on average (28% of the gap). That failed our check, as it did no better between like cases than predicting no change. On Si its +1/0 levels were on average 0.31 eV too low (28%), and its 0/−1 levels 0.13 eV too high (12%). On SiC those of a C adatom over a second-layer C, which may not be the measured centre, were 2.01 eV too high (62%). Against 46 measured levels of main-group defects in bulk crystals, placed in the middle of such stacks' channels, HSE06 gave a value for 43, and was 0.13 eV off on average (7% of the gap). That missed our marks, but beat predicting no change between like cases. Against 24 measured levels of transition metals placed likewise, HSE06 was 0.18 eV off on average (13% of the gap). That passed our check. Against 9 measured levels in insulators, which are less surely assigned, HSE06 gave a value for 7, and was 0.54 eV off on average (8% of the insulator's calculated gap), mostly too low. That missed our marks, but beat predicting no change between like cases. Against 36 measured valence offsets at insulators, HSE06 was 0.73 eV off on average (36% of their size), mostly too low. That missed our marks, but beat predicting no change between like cases. HSE06's isotropic hyperfine couplings were a median of 22% from 9 measured ones. That missed our marks, but beat predicting no change between like cases. A 4×4 k-mesh moved r²SCAN's formation energies of seven defects by up to 0.03 eV (about 1%) in a stack on Si that is 12 Å wide, and a Si vacancy's by 0.18 eV (about 5%) in one of 11 Å. The search for forms had one round unless the method says two, and it can miss a lower one, above all in a glass. After one round, a harder search put some charge over 0.1 eV lower in r²SCAN in 18 of 70 random defects, by 0.55 eV on average (19% of those formation energies) and up to 1.3. After two, a third round did so in 8 of 50 others, by 0.47 eV on average (23% of those formation energies) and up to 1.0. A state with fewer than two unpaired electrons had our DFT code's light search for lower electronic states, and its standard one lowered none of 180 such states. In 139 defects, VASP's r²SCAN levels on the same structures differed by 0.02 eV on average (0.8% of the first layer's HSE06 gap). In 73 cases drawn at random, a wider search from another seed found a passivated form over 0.1 eV lower in r²SCAN for 21, by up to 3.44 eV (74% of its binding energy). In 69 cases, VASP's r²SCAN binding energy on the same structures differed by 0.03 eV on average (0.5%).", "notes": ["The stack was built round an H atom at this site, so a larger passivant may have less room than one that was there as the insulator grew.", "In each charge the search preferred forms in which the passivant stays as a cap on that atom. One with other bonds can be lower.", "In HSE06 the passivant isn't only a cap, as it also bonds to other atoms: in charge 0, Hf130. Such a charge's energies aren't those of one bond.", "Bare: At a level outside the gap of InAs, one of the two charges would in time give its carrier to those bands. It stays at the defect here, since this thin cell's gap is wider or its own atoms hold it.", "With the passivant: In r²SCAN charge 0 lies 0.24 eV lower, by its relaxation alone, once the defect has moved to a site nearby, which isn't counted here.", "With the passivant: No other charge was run, as no form had an orbital at the defect that could take one in that range. This cell can't show a shallow level.", "With the passivant: The defect may have further levels in its own layer's wider gap, since a charge whose orbital lies in the bands of InAs can't be kept on it here."], "conventions": "Edges, levels and orbitals count from each functional's own valence edge of InAs, where that layer comes nearest to the bare defect. A built-in field makes that edge vary with depth, which moves any energy that changes the charge. A binding energy is what it takes to remove the passivant, and a reaction energy is negative where passivation gives energy off. An energy at an edge or at mid-gap has the Fermi level there in InAs, and each defect in its lowest held charge. Atoms keep their numbers in the clean stack, added ones follow those, and z runs across the layers. Each near atom is at its periodic image nearest the defect, so a bond may cross the cell's edge. An IAO charge is an atom's charge in our DFT code's intrinsic atomic orbitals.", "band_edges_eV": {"HSE06": {"InAs": {"valence": 0.0, "conduction": 0.25}, "amorphous HfO₂": {"valence": -2.46, "conduction": 3.09}}, "HISS": {"InAs": {"valence": 0.0, "conduction": 0.55}, "amorphous HfO₂": {"valence": -2.95, "conduction": 3.41}}, "TASK": {"InAs": {"valence": 0.0, "conduction": 0.57}, "amorphous HfO₂": {"valence": -2.02, "conduction": 3.3}}, "r²SCAN": {"InAs": {"valence": 0.0, "conduction": -0.02}, "amorphous HfO₂": {"valence": -1.94, "conduction": 2.51}}}, "binding_energy_eV": {"against a free OH radical": {"with both in charge 0": {"HSE06": 3.8, "HISS": 3.96, "r²SCAN": 4.02}, "at the valence edge": {"HSE06": 2.79, "HISS": 2.77, "r²SCAN": 3.29}, "at mid-gap": {"HSE06": 2.91, "HISS": 3.04, "r²SCAN": 3.29}, "at the conduction edge": {"HSE06": 3.04, "HISS": 3.32, "r²SCAN": 3.29}}}, "reaction_energy_at_mid-gap_eV": {"exchanging atoms with O₂ molecules and H₂ molecules": {"HSE06": -2.52, "HISS": -2.81, "r²SCAN": -2.84}, "from H₂O, giving off 1/2 H₂": {"HSE06": 0.09, "HISS": -0.06, "r²SCAN": -0.36}}, "effect on the gap of InAs": {"bare, it has the charge +1 across the gap, as a fixed charge or an ionised donor; with the passivant, it is neutral across the gap": ["HSE06", "HISS"]}, "lowest_held_charges_as_the_Fermi_level_rises_through_that_gap": {"bare": {"HSE06": ["+1"], "HISS": ["+1"], "TASK": ["+1"], "r²SCAN": ["+1"]}, "passivated": {"HSE06": ["0"], "HISS": ["0"], "r²SCAN": ["0"]}}, "charge_transition_levels_eV": {"bare": {"+1/0, which are never the lowest together in HSE06": {"HSE06": 1.01, "HISS": 1.19, "TASK": 0.84, "r²SCAN": 0.73}, "+1/−1": {"HSE06": 1.0, "HISS": 1.21, "TASK": 0.94, "r²SCAN": 0.75}, "0/−1, which are never the lowest together in HSE06": {"HSE06": 0.99, "HISS": 1.23, "TASK": 1.03, "r²SCAN": 0.77}}, "passivated": "No deep level was found."}, "agreement_of_the_functionals": {"spread_of_the_binding_energy_at_mid-gap": "0.38 eV, or 13% of HSE06's binding energy", "all_give_the_reaction_with_the_elements_one_sign": true, "all_give_one_effect_on_the_gap": true}, "bare_at_mid-gap_in_HSE06": [{"charge": "+1", "net_spin_moment_mu_B": 0, "atoms": [{"atom": "In88", "bonds_angstrom": {"O91": 2.113, "O95": 2.218, "As80": 2.59, "As79": 2.764}, "bond_angles_degrees": [81.0, 93.6, 104.1, 106.7, 111.9, 154.9], "iao_charge": 0.76, "iao_charge_in_the_clean_stack": 0.58}, {"atom": "In1", "bonds_angstrom": {"O105": 2.141, "O103": 2.172, "As14": 2.58, "As9": 2.666}, "bond_angles_degrees": [73.7, 92.6, 109.7, 109.8, 122.3, 139.5], "iao_charge": 0.74, "iao_charge_in_the_clean_stack": 0.76}, {"atom": "O193", "bonds_angstrom": {"Hf146": 2.001, "Hf115": 2.039}, "bond_angles_degrees": [109.3], "iao_charge": -0.79, "iao_charge_in_the_clean_stack": -0.81}, {"atom": "In4", "bonds_angstrom": {"H108": 1.736, "O104": 2.215, "As9": 2.594, "As12": 2.661}, "bond_angles_degrees": [89.2, 89.6, 91.1, 121.6, 128.9, 137.9], "iao_charge": 0.56, "iao_charge_in_the_clean_stack": 0.5}, {"atom": "O107", "bonds_angstrom": {"Hf185": 1.912, "In3": 2.052}, "bond_angles_degrees": [138.9], "iao_charge": -0.77, "iao_charge_in_the_clean_stack": -0.77}], "new_bonds_angstrom": {"In4–O104": 2.21, "In88–O95": 2.22}, "broken_bonds_angstrom": {"In1–O193": 2.89, "In4–O107": 3.16}, "largest_move_of_a_host_atom_angstrom": {"within 5 Å": 0.4, "beyond": 0.94}, "included_correction_for_periodic_images_eV": 0.05}], "passivated_in_HSE06": [{"charge": "0", "net_spin_moment_mu_B": 0, "atoms": [{"atom": "O228", "bonds_angstrom": {"H229": 0.973, "In88": 2.116, "Hf130": 2.402}, "bond_angles_degrees": [102.4, 109.7, 145.9], "iao_charge": -0.81}, {"atom": "H229", "bonds_angstrom": {"O228": 0.973}, "iao_charge": 0.36}, {"atom": "In88", "bonds_angstrom": {"O228": 2.116, "O91": 2.142, "As79": 2.654, "As80": 2.654}, "bond_angles_degrees": [88.5, 98.7, 110.4, 113.7, 121.9, 123.7], "iao_charge": 0.81, "iao_charge_in_the_clean_stack": 0.58}], "new_bonds_angstrom": {"In88–O228": 2.12, "O122–Hf148": 2.53, "Hf130–O228": 2.4, "O228–H229": 0.97}, "largest_move_of_a_host_atom_angstrom": {"within 5 Å": 0.31, "beyond": 0.11}, "included_correction_for_periodic_images_eV": 0.0, "near_atoms_angstrom": {"O228": [-0.61, 0.18, 0.32], "H229": [-0.43, -0.72, 0.64], "In88": [1.04, 0.54, -0.96], "O136": [0.15, -2.46, 1.25], "O95": [2.66, -0.79, 1.15], "O122": [-1.32, -0.29, 2.77], "Hf130": [-2.38, 1.17, 1.61], "O198": [-0.63, 2.26, 2.16], "As79": [-0.61, 1.81, -2.61], "O91": [2.75, 1.69, -0.39], "O182": [1.93, 1.75, 2.2], "Hf215": [0.45, 0.83, 3.35], "As80": [2.28, -1.43, -2.24], "O97": [-3.14, 1.74, -0.27], "Hf117": [-1.2, -2.35, 2.64], "Hf163": [2.0, -2.41, 2.09], "O224": [0.85, -1.36, 3.47], "O99": [-2.59, -2.82, 1.21], "Hf154": [3.7, 0.95, 1.28], "In87": [-2.63, -3.02, -0.94], "O96": [-4.03, -0.07, 1.34]}}], "hydrogen's_vibrations_in_r²SCAN": {"charge": "0", "stretches_with_only_that_bond's_atoms_moving_per_cm": [{"bond": "O228–H229", "length_angstrom": 0.977, "with_H": {"harmonic": 3476, "anharmonic_fundamental": 3209}, "with_D": {"harmonic": 2531, "anharmonic_fundamental": 2390}}]}, "higher_forms_with_the_passivant": {"charge 0": {"r²SCAN": [{"eV_higher": 0.05, "net_spin_moment_mu_B": 0, "new_bonds_angstrom": {"In88–O228": 2.21, "Hf130–O228": 2.26, "O228–H229": 0.97}}, {"eV_higher": 0.47, "net_spin_moment_mu_B": 0, "new_bonds_angstrom": {"In87–O228": 2.36, "In88–O228": 2.24, "O228–H229": 0.97}}]}}, "run_times": ["r²SCAN relaxation in our DFT code, 10 runs (226 to 228 atoms): 196 to 1,070 s each on 16 vCPUs (AMD EPYC, AMD EPYC 9755, Intel Xeon, Intel Xeon 6975P-C).", "search of the defect's forms with the learned potential PET-MAD, 3 runs (226 to 228 atoms): 202 to 323 s each on 16 vCPUs (AMD EPYC, Intel Xeon).", "r²SCAN single point with a search for lower states in our DFT code, 2 runs (227 to 228 atoms): 218 to 328 s each on 32 vCPUs (AMD EPYC, Intel Xeon).", "r²SCAN rough single points on the proposed forms in our DFT code, 5 runs (226 to 228 atoms): 105 to 436 s each on 16 vCPUs (AMD EPYC, Intel Xeon, Intel Xeon 6975P-C).", "r²SCAN relaxation in our DFT code, 2 runs (226 atoms): 500 to 988 s each on 32 vCPUs (Intel Xeon).", "r²SCAN relaxation in our DFT code, 4 runs (226 to 227 atoms): 15 to 25 s each on one H100.", "r²SCAN single point with a search for lower states in our DFT code, 3 runs (226 atoms): 20 to 28 s each on one H100.", "HSE06 relaxation in our DFT code (227 atoms): 31 s on one H200.", "HSE06 single point with a search for lower states in our DFT code (227 atoms): 84 s on one H200.", "HSE06 relaxation in our DFT code, 4 runs (226 to 228 atoms): 28 to 43 s each on one H100.", "HSE06 single point with a search for lower states in our DFT code, 3 runs (226 atoms): 1,716 to 3,008 s each on 60 vCPUs (AMD EPYC).", "HISS single point with a search for lower states in our DFT code, 4 runs (226 to 228 atoms): 110 to 153 s each on one H100.", "HISS single point with a search for lower states in our DFT code (227 atoms): 124 s on one H200.", "TASK single point with a search for lower states in our DFT code, 3 runs (226 atoms): 22 to 39 s each on one H100.", "TASK single point with a search for lower states in our DFT code (227 atoms): 225 s on 32 vCPUs (AMD EPYC).", "relaxations with a learned potential, and not DFT, 2 runs (228 atoms): 8 to 16 s each on one shared H100.", "HSE06 single point with a search for lower states in our DFT code (228 atoms): 86 s on one H100.", "r²SCAN displacements of hydrogen in our DFT code (228 atoms): 732 s on 16 vCPUs (Intel Xeon)."]}